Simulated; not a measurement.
{"molecule": "TaCl3I", "what": "How trichloroiodotantalum ionises, takes up an electron and breaks into ions, in the gas", "formula": "Cl3ITa", "about": "Each species is calculated as one molecule in vacuum, in its lowest form found. Molecules are chosen to fill series, and some have never been made.", "series": ["The ions of MCl3I, in the gas", "The ions of TaCl3X, in the gas", "The ions of TaClₙI, in the gas", "The ions of TaCl₄₋ₙIₙ, in the gas", "Ions by the loss of Cl from MCl3I, in the gas", "Ions by the loss of Cl from TaCl3X, in the gas", "Ions by the loss of Cl from TaClₙI, in the gas", "Ions by the loss of I from MCl3I, in the gas", "Ions by the loss of X from TaCl3X, in the gas", "Ions by the loss of I from TaClₙI, in the gas"], "method": {"program": "PySCF 2.15.1, with density fitting. Our own code converges most of its orbitals, by direct minimisation, moves the atoms, and does some of its sums in a faster order.", "structures": "Relaxed in ωB97X-D3(BJ) and def2-TZVP (def2-SVP on C and H past 12 atoms), with core potentials beyond Kr, and with diffuse s and p functions for an anion. Differences of its forces gave the harmonic vibrations. Hirshfeld's charges and spins rest on spherical, spin-restricted Hartree–Fock atoms in their ground configurations, with fractional fillings.", "search": "A neutral's shapes, conformers and spins were searched with the learned potential OrbMol-v2, and then with DFT. Each ion was relaxed in its likely spins, first in def2-SVP, from the neutral's structure, from forms that the potential proposed and, with up to 8 atoms, from stretched and bent ones. It's the lowest form that any start reached, even if its bonds changed. Other isomers weren't searched for, and may lie lower.", "energies": "Differences of single points on those structures, with all electrons and scalar relativity (X2C), in x2c-TZVPPall with diffuse s, p and d functions (on H, x2c-TZVPall with a diffuse s). Each electronic state is the lowest found in ωB97X-D3(BJ), and the other methods start from it. Open shells are unrestricted, and so is a singlet where that was found to lower it. The main method is ωB97M-V, whose VV10 term is added after convergence, and B2GP-PLYP is a double hybrid. Each species has the spin that is lowest in ωB97M-V, unless all three other functionals put another lower. PBE0, and r²SCAN more so, tend to spread a hole or an extra electron too widely, which makes such ions too stable. An anion counts only if it holds its electron, in ωB97M-V and at its own structure, since the energy of one that doesn't depends on the basis.", "CCSD(T)": "On BHandHLYP's determinant of the same state, in x2c-QZVPPall with diffuse s to f functions (on H, x2c-TZVPPall with diffuse s and p). The empty orbitals are cut to the natural ones with fillings over about 10⁻⁴, and MP2 adds the rest. The valence is correlated, with the outer core of groups 1 to 12 and the filled d shell of groups 13 and 14. It isn't extrapolated to a complete basis.", "shared_terms": "Every method's value includes the same spin–orbit shift, from two-component X2C with Boettger's screening, in a split-valence basis, with 30% exact and 70% non-collinear Slater exchange, whose spin part is scaled where a transition metal's spin would otherwise change. In tests that scaling itself lowered a state by up to 0.14 eV (2% of an ionisation energy), and which states had it isn't recorded. The shift can also miss much of a degenerate level's lowering, which matters most in small radicals of heavy metals. Adiabatic values and thresholds are for 0 K, with the same unscaled zero-point energies. Vertical ones have none. An affinity is positive where the anion lies below the neutral.", "neutrals_whose_search_was_refined_in_PBE0-D3(BJ)_in_dft": ["TaCl3I", "TaCl3"]}, "checks_against_measurements": ["On 24 measured vertical ionisation energies of transition metals' compounds (d⁰ and d¹⁰ halides and oxides, metallocenes and two carbonyls), ωB97M-V is off by a mean of 0.22 eV (2.3%), which passes the limit of 5% that was set beforehand, as do its trends. It had no case like this one, so this counts as unchecked.", "On 23 measured adiabatic ionisation energies of transition metals' compounds (small oxides, carbonyls, Cp compounds and three monofluorides), ωB97M-V is off by a mean of 0.22 eV (2.9%), which passes the limit of 5% that was set beforehand, as do its trends. It had no case like this one, so this counts as unchecked.", "On 36 measured adiabatic electron affinities of transition metals' compounds (mostly oxides and carbonyls, with only two halides), ωB97M-V is off by a mean of 0.20 eV (9.8%), which passes the limit of 12% that was set beforehand, as do its trends. It had no case like this one, so this counts as unchecked.", "On 14 measured vertical detachment energies (two thirds of them of metal halides' closed-shell anions), ωB97M-V is off by a mean of 0.13 eV (2.7%), but that is too few to judge. It gave no value for 1 more. Its mean signed error is -2.0%, and its largest is 0.22 eV. Its differences between related molecules are 17% off, and 5 of the 5 that are clearly not zero have the right sign. The other methods' mean errors are PBE0-D3(BJ) 11.1% on 14, r²SCAN-D4 15.0% on 14, B2GP-PLYP-D3(BJ) 5.4% on 14, CCSD(T) 1.2% on 14.", "On 16 measured thresholds of dissociative ionisation (of halomethanes, three hydrides and three carbonyls), ωB97M-V is off by a mean of 0.25 eV (2.1%), which passes the limit of 3% that was set beforehand, as do its trends. It had no case like this one, so this counts as unchecked.", "Vertical affinities and the other thresholds have no check of their own."], "check_of_the_search": "120 of these molecules, of up to 25 atoms, were drawn at random and calculated again from other starts, with twice the search. Of 63 main-group ones, 59 kept their ionisation energies and adiabatic affinity within 0.05 eV (about 0.5% of an ionisation energy), and in 1 a value changed by over 0.2 eV or only one search found the ion. Of 57 with a transition metal, 54 kept their ionisation energies and adiabatic affinity within 0.05 eV (about 0.5% of an ionisation energy), and in none a value changed by over 0.2 eV or only one search found the ion.", "check_in_a_second_code": "Psi4 1.11 repeated ωB97M-V's single points for 56 small molecules drawn at random, from its own first guess and with no search for the electronic state. Of 99 adiabatic ionisation energies and affinities, 88 agree within 0.02 eV (about 0.2% of an ionisation energy, or 1% of an affinity), and 9 differ by over 0.1 eV. In 8 of those Psi4's total energies are the higher, as they would be if it stopped in a higher state. The median difference is 0.3 meV. ", "doubts": ["ωB97X-D3(BJ)'s bonds from iodine to heavy atoms are often 1 to 2% shorter than PBE0-D3(BJ)'s, and probably too short and stiff. We estimate that this lowers every method's vertical affinity and detachment energy by about 0.05 eV for each iodine, and by up to 0.3 eV (10 to 17%) in SnI4.", "Some of these results are doubtful; see the notes after them."], "ionisation": {"vertical_ionisation_energy": {"eV": {"ωB97M-V": 7.48, "PBE0-D3(BJ)": 7.3, "r²SCAN-D4": 7.15, "B2GP-PLYP-D3(BJ)": 7.09, "CCSD(T)": 7.19}, "agreement": "They agree on its sign, and span 0.39 eV (5% of ωB97M-V's).", "of_which_eV": {"spin–orbit": 0.03}}, "adiabatic_ionisation_energy": {"eV": {"ωB97M-V": 7.15, "PBE0-D3(BJ)": 6.98, "r²SCAN-D4": 6.87, "B2GP-PLYP-D3(BJ)": 6.83, "CCSD(T)": 6.97}, "agreement": "They agree on its sign, and span 0.32 eV (4% of ωB97M-V's).", "of_which_eV": {"zero-point": 0.02, "spin–orbit": 0.01}}, "the_ion's_relaxation_from_the_neutral's_structure_in_ωB97M-V_eV": -0.33, "the_orbital_that_is_emptied_in_ωB97M-V": {"percent_on": {"Ta 5d": 65, "Cl 3p": 18, "I 5p": 10, "beyond the free atoms' filled and partly filled shells": 6}, "rms_radius_Å": 1.8, "without_that_electron_it_is_a": "singlet"}}, "attachment": {"vertical_electron_affinity": {"eV": {"ωB97M-V": 1.82, "PBE0-D3(BJ)": 1.74, "r²SCAN-D4": 1.66, "B2GP-PLYP-D3(BJ)": 1.61, "CCSD(T)": 1.68}, "agreement": "They agree on its sign, and span 0.21 eV (12% of ωB97M-V's).", "of_which_eV": {"spin–orbit": 0.0}}, "adiabatic_electron_affinity": {"eV": {"ωB97M-V": 2.14, "PBE0-D3(BJ)": 1.98, "r²SCAN-D4": 1.91, "B2GP-PLYP-D3(BJ)": 1.9, "CCSD(T)": 2.01}, "agreement": "They agree on its sign, and span 0.24 eV (11% of ωB97M-V's).", "of_which_eV": {"zero-point": 0.02, "spin–orbit": 0.0}}, "anion's_vertical_detachment_energy": {"eV": {"ωB97M-V": 2.42, "PBE0-D3(BJ)": 2.3, "r²SCAN-D4": 2.22, "B2GP-PLYP-D3(BJ)": 2.18, "CCSD(T)": 2.25}, "agreement": "They agree on its sign, and span 0.24 eV (10% of ωB97M-V's).", "of_which_eV": {"spin–orbit": -0.03}}, "the_ion's_relaxation_from_the_neutral's_structure_in_ωB97M-V_eV": -0.3, "the_extra_electron's_orbital_in_the_relaxed_anion_in_ωB97M-V": {"percent_on": {"Ta 5d": 70, "Cl 3p": 16, "I 5p": 8, "beyond the free atoms' filled and partly filled shells": 7}, "rms_radius_Å": 1.8, "without_that_electron_it_is_a": "doublet"}}, "breaking": {"a_threshold_is": "The least energy that an electron has to bring, for two parts at rest in their lowest forms. An ion can appear later than that, since no barrier or rate of breaking is calculated, and attachment happens only at the molecule's resonances, which aren't calculated either. A negative threshold means that the step gives out energy. To break a bond into neutrals or an ion pair, an electron usually has to excite the molecule first, which can take several eV more than the energy given. Only the breaks that are listed were calculated, and another, such as one within a ligand or the loss of H2 or HX, may need less.", "breaks": [{"parts": [{"species": "TaCl2I", "name": "dichloroiodotantalum", "spins": {"TaCl2I": "triplet", "TaCl2I⁺": "doublet", "TaCl2I⁻": "quartet"}, "in_ωB97M-V_eV": {"adiabatic ionisation energy": 7.43, "adiabatic electron affinity": 1.63}}, {"species": "Cl", "name": "chlorine atom", "spins": {"Cl": "doublet", "Cl⁺": "triplet", "Cl⁻": "singlet"}, "in_ωB97M-V_eV": {"adiabatic ionisation energy": 12.99, "adiabatic electron affinity": 3.59}}], "thresholds": [{"bond dissociation energy at 0 K": "TaCl3I → TaCl2I + Cl", "eV": {"ωB97M-V": 4.42, "PBE0-D3(BJ)": 4.44, "r²SCAN-D4": 4.53, "B2GP-PLYP-D3(BJ)": 4.53, "CCSD(T)": 4.39}, "agreement": "They agree on its sign, and span 0.14 eV (3% of ωB97M-V's).", "of_which_eV": {"zero-point": -0.04, "spin–orbit": -0.06}}, {"dissociative ionisation": "e⁻ + TaCl3I → TaCl2I⁺ + Cl + 2 e⁻", "eV": {"ωB97M-V": 11.85, "PBE0-D3(BJ)": 11.77, "r²SCAN-D4": 11.76, "B2GP-PLYP-D3(BJ)": 11.72, "CCSD(T)": 11.67}, "agreement": "They agree on its sign, and span 0.18 eV (2% of ωB97M-V's).", "of_which_eV": {"zero-point": -0.03, "spin–orbit": -0.03}, "dissociation_energy_of_TaCl3I⁺_into_these_in_ωB97M-V_eV": 4.7}, {"dissociative ionisation": "e⁻ + TaCl3I → TaCl2I + Cl⁺ + 2 e⁻", "eV": {"ωB97M-V": 17.41, "PBE0-D3(BJ)": 17.42, "r²SCAN-D4": 17.56, "B2GP-PLYP-D3(BJ)": 17.41, "CCSD(T)": 17.29}, "agreement": "They agree on its sign, and span 0.27 eV (2% of ωB97M-V's).", "of_which_eV": {"zero-point": -0.04, "spin–orbit": -0.03}, "dissociation_energy_of_TaCl3I⁺_into_these_in_ωB97M-V_eV": 10.26}, {"dissociative attachment": "e⁻ + TaCl3I → TaCl2I⁻ + Cl", "eV": {"ωB97M-V": 2.79, "PBE0-D3(BJ)": 2.82, "r²SCAN-D4": 2.97, "B2GP-PLYP-D3(BJ)": 3.02, "CCSD(T)": 2.78}, "agreement": "They agree on its sign, and span 0.24 eV (9% of ωB97M-V's).", "of_which_eV": {"zero-point": -0.06, "spin–orbit": 0.0}, "dissociation_energy_of_TaCl3I⁻_into_these_in_ωB97M-V_eV": 4.93}, {"dissociative attachment": "e⁻ + TaCl3I → TaCl2I + Cl⁻", "eV": {"ωB97M-V": 0.84, "PBE0-D3(BJ)": 0.92, "r²SCAN-D4": 0.96, "B2GP-PLYP-D3(BJ)": 1.02, "CCSD(T)": 0.86}, "agreement": "They agree on its sign, and span 0.18 eV (21% of ωB97M-V's).", "of_which_eV": {"zero-point": -0.04, "spin–orbit": -0.02}, "dissociation_energy_of_TaCl3I⁻_into_these_in_ωB97M-V_eV": 2.97}, {"ion pair": "e⁻ + TaCl3I → TaCl2I⁺ + Cl⁻ + e⁻", "eV": {"ωB97M-V": 8.26, "PBE0-D3(BJ)": 8.25, "r²SCAN-D4": 8.19, "B2GP-PLYP-D3(BJ)": 8.21, "CCSD(T)": 8.15}, "agreement": "They agree on its sign, and span 0.11 eV (1% of ωB97M-V's).", "of_which_eV": {"zero-point": -0.03, "spin–orbit": 0.01}}]}, {"parts": [{"species": "TaCl3", "name": "tantalum trichloride", "spins": {"TaCl3": "singlet", "TaCl3⁺": "doublet", "TaCl3⁻": "quartet"}, "in_ωB97M-V_eV": {"adiabatic ionisation energy": 7.69, "adiabatic electron affinity": 1.27}}, {"species": "I", "name": "iodine atom", "spins": {"I": "doublet", "I⁺": "triplet", "I⁻": "singlet"}, "in_ωB97M-V_eV": {"adiabatic ionisation energy": 10.32, "adiabatic electron affinity": 2.92}}], "thresholds": [{"bond dissociation energy at 0 K": "TaCl3I → TaCl3 + I", "eV": {"ωB97M-V": 2.74, "PBE0-D3(BJ)": 3.03, "r²SCAN-D4": 3.0, "B2GP-PLYP-D3(BJ)": 3.09, "CCSD(T)": 2.82}, "agreement": "They agree on its sign, and span 0.35 eV (13% of ωB97M-V's).", "of_which_eV": {"zero-point": -0.03, "spin–orbit": -0.4}}, {"dissociative ionisation": "e⁻ + TaCl3I → TaCl3⁺ + I + 2 e⁻", "eV": {"ωB97M-V": 10.43, "PBE0-D3(BJ)": 10.55, "r²SCAN-D4": 10.48, "B2GP-PLYP-D3(BJ)": 10.59, "CCSD(T)": 10.42}, "agreement": "They agree on its sign, and span 0.17 eV (2% of ωB97M-V's).", "of_which_eV": {"zero-point": -0.01, "spin–orbit": -0.25}, "dissociation_energy_of_TaCl3I⁺_into_these_in_ωB97M-V_eV": 3.28}, {"dissociative ionisation": "e⁻ + TaCl3I → TaCl3 + I⁺ + 2 e⁻", "eV": {"ωB97M-V": 13.06, "PBE0-D3(BJ)": 13.39, "r²SCAN-D4": 13.38, "B2GP-PLYP-D3(BJ)": 13.36, "CCSD(T)": 13.08}, "agreement": "They agree on its sign, and span 0.33 eV (3% of ωB97M-V's).", "of_which_eV": {"zero-point": -0.03, "spin–orbit": -0.61}, "dissociation_energy_of_TaCl3I⁺_into_these_in_ωB97M-V_eV": 5.91}, {"dissociative attachment": "e⁻ + TaCl3I → TaCl3⁻ + I", "eV": {"ωB97M-V": 1.47, "PBE0-D3(BJ)": 1.61, "r²SCAN-D4": 1.71, "B2GP-PLYP-D3(BJ)": 1.85, "CCSD(T)": 1.52}, "agreement": "They agree on its sign, and span 0.38 eV (26% of ωB97M-V's).", "of_which_eV": {"zero-point": -0.05, "spin–orbit": -0.24}, "dissociation_energy_of_TaCl3I⁻_into_these_in_ωB97M-V_eV": 3.6}, {"dissociative attachment": "e⁻ + TaCl3I → TaCl3 + I⁻", "eV": {"ωB97M-V": -0.19, "PBE0-D3(BJ)": 0.06, "r²SCAN-D4": -0.01, "B2GP-PLYP-D3(BJ)": 0.18, "CCSD(T)": -0.12}, "agreement": "They disagree on its sign, and span 0.37 eV (195% of ωB97M-V's).", "of_which_eV": {"zero-point": -0.03, "spin–orbit": -0.1}, "dissociation_energy_of_TaCl3I⁻_into_these_in_ωB97M-V_eV": 1.95}, {"ion pair": "e⁻ + TaCl3I → TaCl3⁺ + I⁻ + e⁻", "eV": {"ωB97M-V": 7.5, "PBE0-D3(BJ)": 7.58, "r²SCAN-D4": 7.48, "B2GP-PLYP-D3(BJ)": 7.68, "CCSD(T)": 7.48}, "agreement": "They agree on its sign, and span 0.20 eV (3% of ωB97M-V's).", "of_which_eV": {"zero-point": -0.01, "spin–orbit": 0.06}}]}], "notes": ["In ωB97M-V the lowest dissociative ionisation here is e⁻ + TaCl3I → TaCl3⁺ + I + 2 e⁻, at 10.43 eV. It's the lowest in the other methods too.", "In ωB97M-V the lowest dissociative attachment here is e⁻ + TaCl3I → TaCl3 + I⁻, at -0.19 eV. It's the lowest in the other methods too."]}, "structures": [{"species": "TaCl3I", "spin": "doublet", "⟨S²⟩_in_ωB97M-V": 0.75, "in_ωB97X-D3(BJ)": {"parts": [{"part": "Ta", "count": 1, "Hirshfeld_charge_e": 0.48, "Hirshfeld_spin": 0.77}, {"part": "Cl", "count": 3, "distances_Å": {"Ta–Cl": 2.272}, "Hirshfeld_charge_e": -0.13, "Hirshfeld_spin": 0.05}, {"part": "I", "count": 1, "distances_Å": {"Ta–I": 2.598}, "Hirshfeld_charge_e": -0.08, "Hirshfeld_spin": 0.07}], "angles_degrees": {"Cl–Ta–Cl": [105, 122], "Cl–Ta–I": [105, 116]}, "zero_point_energy_eV": 0.117, "harmonic_wavenumbers_cm⁻¹": "55 84 87 98 105 232 404 412 417", "atoms_Å": "Ta 0.000 0.000 0.000; Cl 0.682 -2.007 -0.819; Cl -2.175 0.424 0.501; Cl 0.535 1.506 -1.617; I 1.260 0.253 2.258"}}, {"species": "TaCl3I⁺", "spin": "singlet", "spins_relaxed": ["singlet", "triplet"], "starts_relaxed": {"by the learned potential": 26, "by DFT": 10}, "in_ωB97X-D3(BJ)": {"parts": [{"part": "Ta", "count": 1, "Hirshfeld_charge_e": 0.66}, {"part": "Cl", "count": 3, "distances_Å": {"Ta–Cl": 2.206}, "Hirshfeld_charge_e": 0.04}, {"part": "I", "count": 1, "distances_Å": {"Ta–I": 2.521}, "Hirshfeld_charge_e": 0.21}], "angles_degrees": {"Cl–Ta–Cl": [110], "Cl–Ta–I": [109]}, "zero_point_energy_eV": 0.139, "harmonic_wavenumbers_cm⁻¹": "94 95 115 122 123 270 465 476 476", "atoms_Å": "Ta 0.000 0.000 0.000; Cl 0.911 -0.274 -1.990; Cl 0.397 -1.771 1.254; Cl 0.838 1.800 0.961; I -2.492 0.284 -0.263"}}, {"species": "TaCl3I⁻", "spin": "triplet", "⟨S²⟩_in_ωB97M-V": 2.01, "spins_relaxed": ["singlet", "triplet"], "electronic_energies_of_other_low_spins_over_this_one_eV": {"singlet": {"ωB97M-V": 0.27, "PBE0-D3(BJ)": 0.28, "r²SCAN-D4": 0.31, "B2GP-PLYP-D3(BJ)": 0.28, "note": "This is a mixture of spins (⟨S²⟩ is 1.00 in ωB97M-V), so the pure singlet's gap may differ much. It's probably about twice as large."}}, "starts_relaxed": {"by the learned potential": 44, "by DFT": 18}, "in_ωB97X-D3(BJ)": {"parts": [{"part": "Ta", "count": 1, "Hirshfeld_charge_e": 0.27, "Hirshfeld_spin": 1.57}, {"part": "Cl", "count": 3, "distances_Å": {"Ta–Cl": 2.365}, "Hirshfeld_charge_e": -0.31, "Hirshfeld_spin": 0.1}, {"part": "I", "count": 1, "distances_Å": {"Ta–I": 2.694}, "Hirshfeld_charge_e": -0.33, "Hirshfeld_spin": 0.13}], "angles_degrees": {"Cl–Ta–Cl": [110, 111], "Cl–Ta–I": [107, 108, 109]}, "zero_point_energy_eV": 0.094, "harmonic_wavenumbers_cm⁻¹": "32 35 75 77 78 195 340 343 343", "atoms_Å": "Ta 0.000 0.000 0.000; Cl 0.515 -2.116 -0.923; Cl -2.323 0.180 0.408; Cl 0.756 1.741 -1.412; I 1.288 0.253 2.353"}}], "notes_on_the_results": {"doubts": ["The spin–orbit shift, which is only rough for a transition metal's ions, is 0.61 eV for e⁻ + TaCl3I → TaCl3 + I⁺ + 2 e⁻ (and over 0.3 eV for 1 more threshold).", "The singlet of TaCl2I lies too close to its triplet to be sure of its spin.", "The methods disagree on the spin of TaCl3: the triplet is lower in PBE0-D3(BJ), by up to 0.03 eV. The relaxed TaCl3 is taken as the singlet in every method.", "In ωB97M-V, TaCl3 is a mixture of spins (⟨S²⟩ is 0.43, against 0.00 for a pure singlet), and no energy is corrected for that.", "The doublet of TaCl3⁻ lies too close to its quartet to be sure of its spin."]}, "run_times": ["ωB97X-D3(BJ) relaxations of a neutral species, with its vibrations, and its single points in four functionals and with spin–orbit coupling, and its ions at that structure, its Hartree–Fock orbitals and its dipole in small fields, in PySCF, 2 runs (4 to 5 atoms): 878 to 1,009 s each on 8 vCPUs (AMD EPYC, Intel Xeon).", "CCSD(T) in a quadruple-zeta basis, in PySCF, 18 runs (4 to 5 atoms): 368 to 3,310 s each on 16 vCPUs (AMD EPYC, Intel Xeon).", "search over the ions' shapes, conformers and spins, with the learned potential OrbMol-v2, 3 runs (4 to 5 atoms): 21 to 29 s each on 4 vCPUs (AMD EPYC).", "ωB97X-D3(BJ) relaxations of a cation, with its vibrations, and its single points in four functionals and with spin–orbit coupling, in PySCF, 2 runs (4 to 5 atoms): 467 to 508 s each on 8 vCPUs (AMD EPYC).", "ωB97X-D3(BJ) relaxations of an anion, with its vibrations, and its single points in four functionals and with spin–orbit coupling, in PySCF, 2 runs (4 to 5 atoms): 1,072 to 1,757 s each on 8 vCPUs (AMD EPYC).", "search over shapes, conformers and spins, with the learned potential OrbMol-v2 (4 atoms): 14 s on 4 vCPUs (AMD EPYC).", "ωB97X-D3(BJ) relaxations of a neutral species, with its vibrations, and its single points in four functionals and with spin–orbit coupling, and its ions at that structure, its Hartree–Fock orbitals and its dipole in small fields, in PySCF, 3 runs (1 to 4 atoms): 20 to 1,350 s each on 4 vCPUs (AMD EPYC).", "CCSD(T) in a quadruple-zeta basis, in PySCF, 6 runs (1 atoms): 6 to 45 s each on 4 vCPUs (AMD EPYC).", "ωB97X-D3(BJ) relaxations of a cation, with its vibrations, and its single points in four functionals and with spin–orbit coupling, in PySCF, 3 runs (1 to 4 atoms): 14 to 685 s each on 4 vCPUs (AMD EPYC, Intel Xeon).", "ωB97X-D3(BJ) relaxations of an anion, with its vibrations, and its single points in four functionals and with spin–orbit coupling, in PySCF, 3 runs (1 to 4 atoms): 13 to 2,117 s each on 4 vCPUs (AMD EPYC, Intel Xeon)."]}